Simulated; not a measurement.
{"series": "Core levels after adsorption of the compounds MI4 on hydroxylated α-Al₂O₃(0001), with 15.3 bridging OH per nm²", "what_changes": "the central atom M", "about": "These values are gathered from the members' own records, and the series may have further members that aren't given here. A pair of members is compared in the methods that have both. The methods disagree on it if two put it in opposite orders, each by more than any stated margin, and it's otherwise too close to tell if one is within that margin. Signs are counted likewise. A percentage is null where the mean size is within the margin. Agreement between methods doesn't show that they're right.", "quantities": [{"quantity": "shift of the named atom's line from the free molecule's, in eV", "methods_and_checks": ["Plane-wave PAW DFT in VASP 6.6.1, as the difference of total energies with and without a core hole, corrected on a surface for the hole's periodic images. Each functional takes the same structure, which r²SCAN+rVV10 in our DFT code relaxed, mostly from a learned potential's proposal. Each element's binding energies are tied to one measured line, so the functionals' agreement on their size shows little, and it's their changes between members that test them. The runs have a frozen core, and on our test molecules r²SCAN's 2p shifts of Al, Si, P and S were on average 6 to 7% larger than all-electron PySCF's, by up to 0.6 eV, and some metals' were off by as large a share or more. A small shift whose initial- and final-state parts nearly cancel can be off by a larger one. A member with unlike atoms of an element gives the sort that its note names. Unless the quantity names an element, that atom can be of another element from one member to the next, as the one that binds comes first. Outside metals each face has its own zero, its vacuum level, so a change of binding energy between faces includes that of their potentials, and spectra wouldn't show it as it stands. Members can differ in their site and coverage, and their own records have the known errors."], "members": [{"member": "TiI4", "note": "Its energy was slow to settle, probably as electrons drifted into a level that the hole pulls down, so every functional's value may include some or all of that transfer.", "r²SCAN": -1.84, "HSE06": -1.81, "PBEsol": -1.84}, {"member": "ZrI4", "note": "3d5/2 of Zr in ZrI4, bonded to 4 I, and to 3 O of the surface; counted from free ZrI4's Zr bonded to 4 I; its sort is unchecked against measurements", "r²SCAN": -1.96, "HSE06": -1.95, "PBEsol": -1.98}, {"member": "HfI4", "note": "4f7/2 of Hf in HfI4, bonded to 4 I, and to 3 O of the surface; counted from free HfI4's Hf bonded to 4 I; its sort is unchecked against measurements", "r²SCAN": -2.06, "HSE06": -2.08, "PBEsol": -2.09}], "agreement": {"margin": 0.1, "all methods": {"on_each_member's_sign": {"agree": 3, "disagree": 0}, "on_each_pair's_order": {"agree": 2, "disagree": 0, "too_close_to_tell": 1}}, "HSE06 against r²SCAN": {"on_each_member's_sign": {"agree": 3, "disagree": 0}, "on_each_pair's_order": {"agree": 2, "disagree": 0, "too_close_to_tell": 1}, "mean_difference": 0.00667, "mean_absolute_difference_as_percent_of_the_mean_size": 1.0, "mean_absolute_difference_in_changes_between_members_as_percent_of_their_mean_size": 22.7}, "PBEsol against r²SCAN": {"on_each_member's_sign": {"agree": 3, "disagree": 0}, "on_each_pair's_order": {"agree": 2, "disagree": 0, "too_close_to_tell": 1}, "mean_difference": -0.0167, "mean_absolute_difference_as_percent_of_the_mean_size": 0.9, "mean_absolute_difference_in_changes_between_members_as_percent_of_their_mean_size": 13.6}}}, {"quantity": "I 3d5/2 binding energy from the clean face's vacuum level, in eV", "methods_and_checks": ["Plane-wave PAW DFT in VASP 6.6.1, as the difference of total energies with and without a core hole, corrected on a surface for the hole's periodic images. Each functional takes the same structure, which r²SCAN+rVV10 in our DFT code relaxed, mostly from a learned potential's proposal. Each element's binding energies are tied to one measured line, so the functionals' agreement on their size shows little, and it's their changes between members that test them. The runs have a frozen core, and on our test molecules r²SCAN's 2p shifts of Al, Si, P and S were on average 6 to 7% larger than all-electron PySCF's, by up to 0.6 eV, and some metals' were off by as large a share or more. A small shift whose initial- and final-state parts nearly cancel can be off by a larger one. A member with unlike atoms of an element gives the sort that its note names. Unless the quantity names an element, that atom can be of another element from one member to the next, as the one that binds comes first. Outside metals each face has its own zero, its vacuum level, so a change of binding energy between faces includes that of their potentials, and spectra wouldn't show it as it stands. Members can differ in their site and coverage, and their own records have the known errors."], "members": [{"member": "TiI4", "note": "", "r²SCAN": 622.82, "HSE06": 622.86, "PBEsol": 622.93}, {"member": "ZrI4", "note": "3d5/2 of I in ZrI4, bonded to Zr; its sort is unchecked against measurements", "r²SCAN": 622.86, "HSE06": 622.87, "PBEsol": 622.98}, {"member": "HfI4", "note": "3d5/2 of I in HfI4, bonded to Hf; its sort is unchecked against measurements", "r²SCAN": 622.84, "HSE06": 622.84, "PBEsol": 622.97}], "agreement": {"margin": 0.1, "all methods": {"on_each_member's_sign": {"agree": 3, "disagree": 0}, "on_each_pair's_order": {"agree": 0, "disagree": 0, "too_close_to_tell": 3}}, "HSE06 against r²SCAN": {"on_each_member's_sign": {"agree": 3, "disagree": 0}, "on_each_pair's_order": {"agree": 0, "disagree": 0, "too_close_to_tell": 3}, "mean_difference": 0.0167, "mean_absolute_difference_as_percent_of_the_mean_size": 0.0, "mean_absolute_difference_in_changes_between_members_as_percent_of_their_mean_size": null}, "PBEsol against r²SCAN": {"on_each_member's_sign": {"agree": 3, "disagree": 0}, "on_each_pair's_order": {"agree": 0, "disagree": 0, "too_close_to_tell": 3}, "mean_difference": 0.12, "mean_absolute_difference_as_percent_of_the_mean_size": 0.0, "mean_absolute_difference_in_changes_between_members_as_percent_of_their_mean_size": null}}}, {"quantity": "shift from the substrate's own line, of a surface atom that the species has changed, in eV", "methods_and_checks": ["Plane-wave PAW DFT in VASP 6.6.1, as the difference of total energies with and without a core hole, corrected on a surface for the hole's periodic images. Each functional takes the same structure, which r²SCAN+rVV10 in our DFT code relaxed, mostly from a learned potential's proposal. Each element's binding energies are tied to one measured line, so the functionals' agreement on their size shows little, and it's their changes between members that test them. The runs have a frozen core, and on our test molecules r²SCAN's 2p shifts of Al, Si, P and S were on average 6 to 7% larger than all-electron PySCF's, by up to 0.6 eV, and some metals' were off by as large a share or more. A small shift whose initial- and final-state parts nearly cancel can be off by a larger one. A member with unlike atoms of an element gives the sort that its note names. Unless the quantity names an element, that atom can be of another element from one member to the next, as the one that binds comes first. Outside metals each face has its own zero, its vacuum level, so a change of binding energy between faces includes that of their potentials, and spectra wouldn't show it as it stands. Members can differ in their site and coverage, and their own records have the known errors."], "members": [{"member": "TiI4", "note": "1s of surface O bonded to H and 2 Al, and to Ti of the species; its sort is unchecked against measurements", "r²SCAN": 1.72, "HSE06": 1.77, "PBEsol": 1.59}, {"member": "ZrI4", "note": "1s of surface O bonded to H and 2 Al, and to Zr of the species; its sort is unchecked against measurements", "r²SCAN": 1.82, "HSE06": 1.86, "PBEsol": 1.69}, {"member": "HfI4", "note": "1s of surface O bonded to H and 2 Al, and to Hf of the species; its sort is unchecked against measurements", "r²SCAN": 1.91, "HSE06": 1.94, "PBEsol": 1.77}], "agreement": {"margin": 0.1, "all methods": {"on_each_member's_sign": {"agree": 3, "disagree": 0}, "on_each_pair's_order": {"agree": 1, "disagree": 0, "too_close_to_tell": 2}}, "HSE06 against r²SCAN": {"on_each_member's_sign": {"agree": 3, "disagree": 0}, "on_each_pair's_order": {"agree": 1, "disagree": 0, "too_close_to_tell": 2}, "mean_difference": 0.04, "mean_absolute_difference_as_percent_of_the_mean_size": 2.2, "mean_absolute_difference_in_changes_between_members_as_percent_of_their_mean_size": 10.5}, "PBEsol against r²SCAN": {"on_each_member's_sign": {"agree": 3, "disagree": 0}, "on_each_pair's_order": {"agree": 1, "disagree": 0, "too_close_to_tell": 2}, "mean_difference": -0.133, "mean_absolute_difference_as_percent_of_the_mean_size": 7.3, "mean_absolute_difference_in_changes_between_members_as_percent_of_their_mean_size": 5.3}}}]}